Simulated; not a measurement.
{"material": "Pd₂B on BP(001)", "family": "metallic compounds on III–V and II–VI semiconductors", "design": {"semiconductor": "BP", "face": "(001)", "contact": "Pd2B"}, "name": "Pd₂B on BP(001)", "semiconductor": "BP", "semiconductor_face": "(001)", "contact": "Pd2B", "contact_structure": "relaxed from COD 1511294", "contact_space_group": "Pnnm", "spin": "none, so any magnetic order is left out", "terminating_element": null, "segregated_element": null, "method": "Periodic cells of alternating semiconductor and contact, each with two interfaces and its own orientation of the contact, which takes the strain. The learned potential PET-MAD chose each cell's endings and arrangement. Our DFT code then relaxed all but the semiconductor's middle in r²SCAN (PAW, 480 eV). A barrier joins r²SCAN's Fermi level to the bulk's HSE06 band edges through the electrostatic potential in that middle, with spin–orbit coupling in the valence edge. It and the interface energy are means of the cell's two interfaces. The interface energy is against the bulk semiconductor and the strained contact, whose strain energy is the learned potential's, at the chemical potentials given, which are in the middle of any range that is left free, and against the pure element for any added atoms. That with no reservoir has each cell at the potentials that favour it least, of those that the two crystals allow. A relaxation has settled once its forces are under 0.12 eV/Å and the next step promises under 0.03 eV, or once they are under 0.35 eV/Å and two steps have gained under 0.03 eV.", "check_against_measurements": {"summary": "This method failed its comparison with measurements on such contacts. Against 47 published barriers of cleanly laid contacts on III–V crystals, nearly all pure metals and two on an antimony-covered face, it was 0.30 eV off (root mean square), and 0.19 eV too low on average. The difference between two contacts on one crystal was 0.22 eV off, which is worse than the 0.17 eV of predicting none, though the difference between two semiconductors under one metal did beat that. These compounds, the ordered alloys and interface energies are unchecked. So these values are this method's, and aren't known to be a real contact's.", "properties": {}}, "notes": ["every interface is clean and at 0 K; the search lets the outer 3 to 4 Å of each crystal mix, which for a reactive metal can take up most or all of the contact, as that may be only 11 Å thick", "the search is short and can miss the lowest arrangement, and the barriers have no image lowering or band bending", "the k-mesh is shifted to leave out the zone's centre, so states at a band's very edge aren't sampled; a negative barrier means that the Fermi level lies in the band, and its size is rough", "VASP supplied the band edges' small steps from the k-mesh to the true extrema, and the spin–orbit shift"], "electron_barrier_eV": 1.34, "hole_barrier_eV": 0.61, "hse06_band_gap_eV": 1.95, "interface_energy_J_per_m2": 0.9, "interface_energy_with_no_reservoir_J_per_m2": 1.45, "values_are": "means over the cells", "cells_without_a_result": 0, "barrier_standard_error_eV": 0.08, "barrier_standard_error_is": "from the 0.14 eV by which such a contact's cells usually scatter", "chemical_potentials_against_the_elements_eV": {"B": -0.43, "P": -0.54, "Pd": -0.21}, "cells": [{"contact_face": "(010)", "contact_strains_percent": [2.0, 1.8], "area_angstrom2": 61.6, "formula": "B78P60Pd56", "electron_barrier_eV": 1.32, "hole_barrier_eV": 0.63, "interface_energy_J_per_m2": 0.86, "rough_electron_barriers_at_the_semiconductors_upper_and_lower_faces_from_the_field_in_its_middle_eV": [1.39, 1.25], "k_mesh": [4, 4, 1], "largest_force_eV_per_angstrom": 0.097, "relaxation_settled": true, "thickest_mixed_layer_angstrom": 0.0, "contact_atoms": 80, "contact_atoms_over_3.6_angstrom_from_the_semiconductors": 61, "structure_from_the_learned_potential": {"lattice_angstrom": [[6.409, 0.0, 0.0], [0.0, 9.614, 0.0], [2.95, -2.945, 39.309]], "species": ["Pd", "Pd", "Pd", "Pd", "B", "B", "B", "B", "Pd", "Pd", "Pd", "Pd", "Pd", "Pd", "Pd", "Pd", "P", "P", "P", "P", "P", "P", "B", "B", "B", "B", "B", "B", "P", "P", "P", "P", "P", "P", "B", "B", "B", "B", "B", "B", "P", "P", "P", "P", "P", "P", "B", "B", "B", "B", "B", "B", "P", "P", "P", "P", "P", "P", "B", "B", "B", "B", "B", "B", "P", "P", "P", "P", "P", "P", "B", "B", "B", "B", "B", "B", "P", "P", "P", "P", "P", "P", "B", "B", "B", "B", "B", "B", "P", "P", "P", "P", "P", "P", "B", "B", "B", "B", "B", "B", "P", "P", "P", "P", "P", "P", "B", "B", "B", "B", "B", "B", "P", "P", "P", "P", "P", "P", "B", "B", "B", "B", "B", "B", "P", "P", "P", "P", "P", "P", "Pd", "Pd", "Pd", "Pd", "Pd", "Pd", "Pd", "Pd", "B", "B", "B", "B", "Pd", "Pd", "Pd", "Pd", "Pd", "Pd", "Pd", "Pd", "B", "B", "B", "B", "Pd", "Pd", "Pd", "Pd", "Pd", "Pd", "Pd", "Pd", "B", "B", "B", "B", "Pd", "Pd", "Pd", "Pd", "Pd", "Pd", "Pd", "Pd", "B", "B", "B", "B", "Pd", "Pd", "Pd", "Pd", "Pd", "Pd", "Pd", "Pd", "B", "B", "B", "B", "Pd", "Pd", "Pd", "Pd"], "cartesian_positions_angstrom": [[5.122, 1.04, -14.298], [1.917, 1.04, -14.298], [5.024, 5.963, -14.211], [1.82, 5.963, -14.211], [0.208, 4.799, -13.437], [3.413, 4.799, -13.437], [0.298, 9.572, -13.311], [3.503, 9.572, -13.311], [5.091, 8.341, -12.666], [1.886, 8.341, -12.666], [4.984, 3.728, -12.597], [1.779, 3.728, -12.597], [3.342, 6.039, -11.756], [0.138, 6.039, -11.756], [4.522, 1.187, -11.686], [1.317, 1.187, -11.686], [4.785, 3.061, -10.315], [1.58, 3.061, -10.315], [4.842, 6.967, -10.158], [1.637, 6.967, -10.158], [4.82, 9.242, -10.072], [1.616, 9.242, -10.072], [6.394, 3.205, -9.188], [3.19, 3.205, -9.188], [0.021, 6.518, -9.062], [3.226, 6.518, -9.062], [3.213, 9.523, -8.985], [0.008, 9.523, -8.986], [3.201, 4.825, -8.046], [6.406, 4.825, -8.046], [6.41, 1.605, -7.991], [3.205, 1.605, -7.991], [0.008, 8.006, -7.795], [3.212, 8.006, -7.795], [1.6, 4.819, -6.874], [4.805, 4.819, -6.874], [4.809, 1.605, -6.838], [1.604, 1.605, -6.836], [4.812, 8.001, -6.706], [1.608, 8.001, -6.705], [1.604, 3.215, -5.71], [1.602, 6.378, -5.652], [1.605, 0.023, -5.65], [4.809, 3.214, -5.711], [4.806, 6.378, -5.652], [4.809, 0.023, -5.65], [3.207, 0.012, -4.521], [3.206, 3.21, -4.558], [3.204, 6.393, -4.523], [6.411, 0.012, -4.521], [6.41, 3.21, -4.558], [6.408, 6.393, -4.523], [3.205, 1.602, -3.399], [3.205, 4.807, -3.399], [3.205, 8.012, -3.399], [6.409, 1.602, -3.399], [6.409, 4.807, -3.399], [6.409, 8.012, -3.399], [4.807, 8.012, -2.266], [4.807, 1.602, -2.266], [4.807, 4.807, -2.266], [1.602, 8.012, -2.266], [1.602, 1.602, -2.266], [1.602, 4.807, -2.266], [4.807, 9.614, -1.133], [4.807, 3.205, -1.133], [4.807, 6.409, -1.133], [1.602, 9.614, -1.133], [1.602, 3.205, -1.133], [1.602, 6.409, -1.133], [0.0, 6.409, 0.0], [0.0, 0.0, 0.0], [0.0, 3.205, 0.0], [3.205, 6.409, 0.0], [3.205, 0.0, 0.0], [3.205, 3.205, 0.0], [0.0, 8.012, 1.133], [0.0, 1.602, 1.133], [0.0, 4.807, 1.133], [3.205, 8.012, 1.133], [3.205, 1.602, 1.133], [3.205, 4.807, 1.133], [1.602, 4.807, 2.266], [1.602, 8.012, 2.266], [1.602, 1.602, 2.266], [4.807, 4.807, 2.266], [4.807, 8.012, 2.266], [4.807, 1.602, 2.266], [1.602, 6.409, 3.399], [1.602, 0.0, 3.399], [1.602, 3.205, 3.399], [4.807, 6.409, 3.399], [4.807, 0.0, 3.399], [4.807, 3.205, 3.399], [3.195, 3.202, 4.533], [3.202, 6.405, 4.535], [3.202, 0.006, 4.533], [0.009, 3.203, 4.533], [0.003, 6.405, 4.535], [0.003, 0.006, 4.534], [3.193, 4.796, 5.674], [3.198, 8.015, 5.658], [3.194, 1.609, 5.679], [0.009, 4.796, 5.675], [0.004, 8.014, 5.658], [0.008, 1.609, 5.678], [4.806, 8.015, 6.772], [4.805, 4.778, 6.781], [4.806, 1.625, 6.789], [1.601, 8.017, 6.797], [1.601, 4.81, 6.842], [1.6, 1.593, 6.847], [4.804, 6.38, 7.861], [4.805, 0.026, 7.884], [1.6, 6.448, 7.961], [4.804, 3.202, 7.976], [1.6, 9.576, 7.985], [1.6, 3.2, 8.0], [6.36, 6.418, 9.033], [3.248, 6.418, 9.033], [6.36, 9.602, 9.067], [3.248, 9.603, 9.067], [6.401, 3.2, 9.152], [3.208, 3.2, 9.152], [5.949, 7.995, 10.145], [3.659, 7.996, 10.145], [3.214, 4.861, 10.208], [6.396, 4.861, 10.208], [3.218, 1.553, 10.249], [6.389, 1.552, 10.248], [1.601, 5.386, 11.755], [4.805, 5.355, 11.785], [1.6, 1.027, 11.819], [4.805, 1.056, 11.861], [0.003, 7.918, 12.492], [3.198, 7.918, 12.492], [0.009, 3.102, 12.863], [3.195, 3.102, 12.864], [4.804, 9.012, 13.307], [1.6, 9.047, 13.295], [1.601, 4.258, 13.539], [4.806, 4.237, 13.56], [3.204, 5.512, 14.168], [0.0, 5.512, 14.168], [3.206, 0.562, 14.157], [6.406, 0.561, 14.157], [4.806, 7.841, 15.087], [4.809, 3.015, 15.275], [1.602, 7.83, 15.052], [1.604, 3.017, 15.27], [3.201, 6.707, 15.896], [3.201, 1.796, 15.92], [6.409, 6.708, 15.896], [6.411, 1.796, 15.92], [4.806, 0.615, 16.648], [4.806, 5.518, 16.656], [1.602, 0.607, 16.641], [1.601, 5.522, 16.658], [3.203, 7.876, 17.653], [3.205, 3.044, 17.675], [6.412, 7.876, 17.653], [6.412, 3.044, 17.675], [4.807, 9.048, 18.409], [4.807, 4.244, 18.376], [1.602, 9.052, 18.411], [1.603, 4.246, 18.378], [3.206, 0.609, 19.157], [3.207, 5.423, 19.131], [6.41, 0.609, 19.157], [6.41, 5.423, 19.131], [4.81, 7.83, 20.147], [4.808, 3.028, 20.142], [1.605, 7.829, 20.148], [1.604, 3.029, 20.143], [3.207, 6.641, 20.877], [3.203, 1.853, 20.891], [6.411, 6.641, 20.877], [6.408, 1.853, 20.891], [4.806, 0.68, 21.651], [4.81, 5.474, 21.635], [1.602, 0.68, 21.651], [1.605, 5.474, 21.635], [3.215, 7.887, 22.599], [3.203, 3.065, 22.634], [6.42, 7.887, 22.599], [6.407, 3.065, 22.634], [4.813, 9.048, 23.385], [4.807, 4.259, 23.379], [1.608, 9.048, 23.385], [1.602, 4.259, 23.379], [3.202, 0.587, 24.171], [3.209, 5.41, 24.152], [6.407, 0.587, 24.171], [6.414, 5.41, 24.152]]}, "structure_relaxed_in_r2scan": {"lattice_angstrom": [[6.409, 0.0, 0.0], [0.0, 9.614, 0.0], [3.03, -2.988, 39.338]], "species": ["Pd", "Pd", "Pd", "Pd", "B", "B", "B", "B", "Pd", "Pd", "Pd", "Pd", "Pd", "Pd", "Pd", "Pd", "P", "P", "P", "P", "P", "P", "B", "B", "B", "B", "B", "B", "P", "P", "P", "P", "P", "P", "B", "B", "B", "B", "B", "B", "P", "P", "P", "P", "P", "P", "B", "B", "B", "B", "B", "B", "P", "P", "P", "P", "P", "P", "B", "B", "B", "B", "B", "B", "P", "P", "P", "P", "P", "P", "B", "B", "B", "B", "B", "B", "P", "P", "P", "P", "P", "P", "B", "B", "B", "B", "B", "B", "P", "P", "P", "P", "P", "P", "B", "B", "B", "B", "B", "B", "P", "P", "P", "P", "P", "P", "B", "B", "B", "B", "B", "B", "P", "P", "P", "P", "P", "P", "B", "B", "B", "B", "B", "B", "P", "P", "P", "P", "P", "P", "Pd", "Pd", "Pd", "Pd", "Pd", "Pd", "Pd", "Pd", "B", "B", "B", "B", "Pd", "Pd", "Pd", "Pd", "Pd", "Pd", "Pd", "Pd", "B", "B", "B", "B", "Pd", "Pd", "Pd", "Pd", "Pd", "Pd", "Pd", "Pd", "B", "B", "B", "B", "Pd", "Pd", "Pd", "Pd", "Pd", "Pd", "Pd", "Pd", "B", "B", "B", "B", "Pd", "Pd", "Pd", "Pd", "Pd", "Pd", "Pd", "Pd", "B", "B", "B", "B", "Pd", "Pd", "Pd", "Pd"], "cartesian_positions_angstrom": [[4.993, 1.035, -14.348], [1.788, 1.034, -14.348], [4.981, 5.978, -14.228], [1.776, 5.976, -14.229], [0.173, 4.838, -13.457], [3.378, 4.838, -13.458], [0.183, 9.654, -13.249], [3.387, 9.655, -13.248], [5.012, 8.343, -12.678], [1.807, 8.341, -12.678], [4.961, 3.746, -12.594], [1.757, 3.746, -12.592], [3.322, 6.029, -11.746], [0.116, 6.029, -11.746], [4.78, 1.2, -11.702], [1.577, 1.2, -11.703], [4.797, 3.057, -10.319], [1.592, 3.054, -10.317], [4.836, 6.972, -10.178], [1.632, 6.972, -10.179], [4.824, 9.258, -10.06], [1.619, 9.258, -10.06], [6.402, 3.198, -9.19], [3.197, 3.198, -9.19], [0.018, 6.516, -9.079], [3.222, 6.516, -9.078], [3.219, 9.522, -8.977], [0.015, 9.522, -8.976], [3.207, 4.824, -8.047], [6.411, 4.824, -8.047], [6.417, 1.596, -7.987], [3.213, 1.596, -7.987], [0.01, 8.001, -7.798], [3.215, 8.001, -7.798], [1.605, 4.82, -6.876], [4.81, 4.82, -6.876], [4.814, 1.6, -6.835], [1.609, 1.6, -6.836], [4.814, 7.995, -6.708], [1.61, 7.996, -6.708], [1.606, 3.214, -5.713], [1.605, 6.376, -5.652], [1.606, 0.018, -5.651], [4.811, 3.215, -5.712], [4.809, 6.376, -5.652], [4.811, 0.018, -5.651], [3.207, 0.011, -4.522], [3.207, 3.21, -4.558], [3.207, 6.391, -4.524], [6.412, 0.011, -4.522], [6.412, 3.21, -4.558], [6.412, 6.391, -4.524], [3.205, 1.602, -3.399], [3.205, 4.807, -3.399], [3.205, 8.012, -3.399], [6.409, 1.602, -3.399], [6.409, 4.807, -3.399], [6.409, 8.012, -3.399], [4.807, 8.012, -2.266], [4.807, 1.602, -2.266], [4.807, 4.807, -2.266], [1.602, 8.012, -2.266], [1.602, 1.602, -2.266], [1.602, 4.807, -2.266], [4.807, 9.614, -1.133], [4.807, 3.205, -1.133], [4.807, 6.409, -1.133], [1.602, 9.614, -1.133], [1.602, 3.205, -1.133], [1.602, 6.409, -1.133], [0.0, 6.409, 0.0], [0.0, 0.0, 0.0], [0.0, 3.205, 0.0], [3.205, 6.409, 0.0], [3.205, 0.0, 0.0], [3.205, 3.205, 0.0], [0.0, 8.012, 1.133], [0.0, 1.602, 1.133], [0.0, 4.807, 1.133], [3.205, 8.012, 1.133], [3.205, 1.602, 1.133], [3.205, 4.807, 1.133], [1.602, 4.807, 2.266], [1.602, 8.012, 2.266], [1.602, 1.602, 2.266], [4.807, 4.807, 2.266], [4.807, 8.012, 2.266], [4.807, 1.602, 2.266], [1.602, 6.409, 3.399], [1.602, 0.0, 3.399], [1.602, 3.205, 3.399], [4.807, 6.409, 3.399], [4.807, 0.0, 3.399], [4.807, 3.205, 3.399], [3.194, 3.202, 4.531], [3.202, 6.408, 4.534], [3.202, 0.006, 4.532], [0.01, 3.202, 4.531], [0.002, 6.408, 4.534], [0.002, 0.007, 4.532], [3.194, 4.797, 5.666], [3.201, 8.018, 5.656], [3.194, 1.608, 5.674], [0.01, 4.796, 5.665], [0.002, 8.018, 5.655], [0.01, 1.608, 5.674], [4.807, 8.018, 6.772], [4.806, 4.781, 6.773], [4.806, 1.623, 6.784], [1.601, 8.018, 6.792], [1.601, 4.812, 6.83], [1.602, 1.594, 6.84], [4.806, 6.381, 7.857], [4.806, 0.03, 7.885], [1.601, 6.447, 7.947], [4.806, 3.202, 7.954], [1.602, 9.58, 7.974], [1.602, 3.202, 7.977], [6.363, 6.42, 9.029], [3.247, 6.42, 9.029], [6.364, 9.613, 9.07], [3.248, 9.614, 9.069], [6.402, 3.202, 9.127], [3.21, 3.202, 9.127], [5.966, 7.996, 10.15], [3.643, 7.997, 10.149], [3.216, 4.849, 10.178], [6.397, 4.849, 10.179], [3.219, 1.578, 10.235], [6.394, 1.578, 10.236], [1.602, 5.322, 11.761], [4.806, 5.302, 11.78], [1.602, 1.003, 11.815], [4.807, 1.027, 11.851], [0.004, 7.956, 12.511], [3.211, 7.956, 12.512], [0.008, 3.105, 12.854], [3.196, 3.105, 12.854], [4.812, 9.072, 13.359], [1.607, 9.065, 13.328], [1.602, 4.269, 13.547], [4.807, 4.248, 13.559], [3.207, 5.526, 14.178], [-0.003, 5.526, 14.178], [3.204, 0.588, 14.193], [6.416, 0.588, 14.192], [4.809, 7.829, 15.089], [4.809, 2.996, 15.254], [1.604, 7.813, 15.057], [1.605, 3.002, 15.254], [3.203, 6.709, 15.907], [3.204, 1.804, 15.944], [6.412, 6.708, 15.907], [6.413, 1.804, 15.943], [4.809, 0.618, 16.682], [4.807, 5.5, 16.682], [1.604, 0.612, 16.677], [1.602, 5.501, 16.681], [3.202, 7.883, 17.653], [3.204, 3.048, 17.691], [6.412, 7.883, 17.653], [6.411, 3.048, 17.691], [4.806, 9.05, 18.426], [4.807, 4.243, 18.402], [1.602, 9.052, 18.429], [1.602, 4.245, 18.404], [3.204, 0.626, 19.18], [3.205, 5.43, 19.159], [6.407, 0.626, 19.18], [6.408, 5.431, 19.158], [4.807, 7.816, 20.136], [4.806, 3.055, 20.176], [1.602, 7.82, 20.14], [1.602, 3.057, 20.178], [3.203, 6.635, 20.898], [3.204, 1.854, 20.915], [6.408, 6.634, 20.898], [6.409, 1.855, 20.915], [4.807, 0.679, 21.671], [4.805, 5.488, 21.691], [1.602, 0.68, 21.672], [1.601, 5.489, 21.692], [3.21, 7.898, 22.59], [3.205, 3.064, 22.652], [6.413, 7.898, 22.591], [6.407, 3.064, 22.651], [4.816, 9.04, 23.394], [4.807, 4.261, 23.42], [1.611, 9.038, 23.393], [1.602, 4.259, 23.418], [3.211, 0.544, 24.221], [3.208, 5.387, 24.215], [6.415, 0.545, 24.22], [6.414, 5.387, 24.215]]}}, {"contact_face": "(100)", "contact_strains_percent": [1.8, -6.4], "area_angstrom2": 61.6, "formula": "B78P60Pd56", "electron_barrier_eV": 1.38, "hole_barrier_eV": 0.57, "interface_energy_J_per_m2": 0.97, "rough_electron_barriers_at_the_semiconductors_upper_and_lower_faces_from_the_field_in_its_middle_eV": [1.28, 1.48], "k_mesh": [4, 4, 1], "largest_force_eV_per_angstrom": 0.055, "relaxation_settled": true, "thickest_mixed_layer_angstrom": 0.0, "contact_atoms": 80, "contact_atoms_over_3.6_angstrom_from_the_semiconductors": 60, "structure_from_the_learned_potential": {"lattice_angstrom": [[6.409, 0.0, 0.0], [0.0, 9.614, 0.0], [1.166, 3.005, 39.181]], "species": ["Pd", "Pd", "Pd", "Pd", "Pd", "Pd", "Pd", "Pd", "B", "B", "B", "B", "Pd", "Pd", "Pd", "Pd", "Pd", "Pd", "Pd", "Pd", "P", "P", "P", "P", "P", "P", "B", "B", "B", "B", "B", "B", "P", "P", "P", "P", "P", "P", "B", "B", "B", "B", "B", "B", "P", "P", "P", "P", "P", "P", "B", "B", "B", "B", "B", "B", "P", "P", "P", "P", "P", "P", "B", "B", "B", "B", "B", "B", "P", "P", "P", "P", "P", "P", "B", "B", "B", "B", "B", "B", "P", "P", "P", "P", "P", "P", "B", "B", "B", "B", "B", "B", "P", "P", "P", "P", "P", "P", "B", "B", "B", "B", "B", "B", "P", "P", "P", "P", "P", "P", "B", "B", "B", "B", "B", "B", "P", "P", "P", "P", "P", "P", "B", "B", "B", "B", "B", "B", "P", "P", "P", "P", "P", "P", "Pd", "Pd", "Pd", "Pd", "Pd", "Pd", "Pd", "Pd", "B", "B", "B", "B", "Pd", "Pd", "Pd", "Pd", "Pd", "Pd", "Pd", "Pd", "B", "B", "B", "B", "Pd", "Pd", "Pd", "Pd", "Pd", "Pd", "Pd", "Pd", "B", "B", "B", "B", "Pd", "Pd", "Pd", "Pd", "Pd", "Pd", "Pd", "Pd", "B", "B", "B", "B", "Pd", "Pd", "Pd", "Pd", "Pd", "Pd", "Pd", "Pd", "B", "B", "B", "B"], "cartesian_positions_angstrom": [[3.625, 2.588, -14.73], [0.42, 2.588, -14.73], [0.429, 7.403, -14.69], [3.633, 7.403, -14.69], [5.265, 5.004, -14.682], [2.06, 5.004, -14.682], [2.036, 0.134, -14.656], [5.24, 0.134, -14.656], [2.013, 1.932, -13.474], [5.218, 1.932, -13.474], [5.23, 6.798, -13.448], [2.026, 6.797, -13.448], [0.411, 1.054, -12.427], [3.615, 1.054, -12.427], [3.653, 5.89, -12.362], [0.448, 5.89, -12.362], [5.118, 3.551, -12.244], [1.913, 3.551, -12.244], [1.842, 8.284, -11.893], [5.046, 8.284, -11.893], [4.78, 6.525, -10.312], [1.575, 6.524, -10.312], [1.607, 0.389, -10.138], [4.811, 0.389, -10.138], [4.835, 2.716, -10.126], [1.631, 2.715, -10.126], [3.183, 6.43, -9.178], [6.388, 6.43, -9.178], [3.227, 3.089, -9.047], [0.022, 3.089, -9.047], [0.008, 0.092, -9.016], [3.213, 0.092, -9.015], [0.004, 4.795, -8.042], [3.21, 4.795, -8.04], [3.195, 8.027, -7.996], [6.399, 8.027, -7.996], [3.217, 1.598, -7.8], [0.012, 1.597, -7.8], [1.606, 4.803, -6.87], [4.812, 4.804, -6.869], [1.595, 8.016, -6.839], [4.8, 8.016, -6.838], [1.612, 1.602, -6.707], [4.817, 1.602, -6.707], [1.605, 3.233, -5.658], [1.603, 6.404, -5.711], [1.602, -0.023, -5.645], [4.808, 3.232, -5.658], [4.807, 6.405, -5.71], [4.807, -0.023, -5.645], [3.205, -0.013, -4.518], [3.206, 3.221, -4.526], [3.205, 6.407, -4.558], [6.41, -0.013, -4.518], [6.411, 3.221, -4.527], [6.41, 6.406, -4.558], [3.205, 1.602, -3.399], [3.205, 4.807, -3.399], [3.205, 8.012, -3.399], [6.409, 1.602, -3.399], [6.409, 4.807, -3.399], [6.409, 8.012, -3.399], [4.807, 8.012, -2.266], [4.807, 1.602, -2.266], [4.807, 4.807, -2.266], [1.602, 8.012, -2.266], [1.602, 1.602, -2.266], [1.602, 4.807, -2.266], [4.807, 9.614, -1.133], [4.807, 3.205, -1.133], [4.807, 6.409, -1.133], [1.602, 9.614, -1.133], [1.602, 3.205, -1.133], [1.602, 6.409, -1.133], [0.0, 6.409, 0.0], [0.0, 0.0, 0.0], [0.0, 3.205, 0.0], [3.205, 6.409, 0.0], [3.205, 0.0, 0.0], [3.205, 3.205, 0.0], [0.0, 8.012, 1.133], [0.0, 1.602, 1.133], [0.0, 4.807, 1.133], [3.205, 8.012, 1.133], [3.205, 1.602, 1.133], [3.205, 4.807, 1.133], [1.602, 4.807, 2.266], [1.602, 8.012, 2.266], [1.602, 1.602, 2.266], [4.807, 4.807, 2.266], [4.807, 8.012, 2.266], [4.807, 1.602, 2.266], [1.602, 6.409, 3.399], [1.602, 0.0, 3.399], [1.602, 3.205, 3.399], [4.807, 6.409, 3.399], [4.807, 0.0, 3.399], [4.807, 3.205, 3.399], [3.208, 3.213, 4.535], [3.215, 6.407, 4.53], [3.208, -0.006, 4.537], [-0.003, 3.213, 4.535], [-0.01, 6.407, 4.53], [-0.004, -0.006, 4.536], [3.214, 4.82, 5.68], [3.214, 7.993, 5.674], [3.209, 1.606, 5.658], [-0.011, 4.819, 5.679], [-0.012, 7.994, 5.674], [-0.007, 1.606, 5.658], [1.601, 7.97, 6.776], [1.601, 1.607, 6.77], [1.601, 4.84, 6.787], [4.806, 1.609, 6.798], [4.806, 8.005, 6.843], [4.806, 4.806, 6.851], [1.6, 9.572, 7.843], [1.6, 3.244, 7.872], [4.805, 0.028, 7.951], [4.805, 3.178, 7.979], [1.6, 6.407, 7.994], [4.804, 6.405, 8.027], [3.154, 9.614, 9.011], [0.046, 9.614, 9.011], [3.155, 3.202, 9.052], [0.045, 3.204, 9.052], [3.192, 6.406, 9.183], [0.008, 6.406, 9.182], [2.737, 1.582, 10.078], [0.461, 1.584, 10.078], [3.181, 8.09, 10.236], [0.018, 8.09, 10.236], [3.176, 4.739, 10.287], [0.023, 4.739, 10.287], [4.804, 8.65, 11.798], [4.806, 4.061, 11.838], [1.6, 8.65, 11.854], [1.602, 4.099, 11.925], [3.236, 1.492, 12.362], [6.376, 1.492, 12.362], [3.217, 6.283, 12.491], [6.397, 6.282, 12.492], [1.601, 2.437, 13.296], [4.806, 2.521, 13.343], [4.806, 7.29, 13.403], [1.601, 7.266, 13.412], [3.188, 3.364, 14.408], [0.017, 3.364, 14.408], [3.208, 8.172, 14.472], [6.406, 8.172, 14.472], [1.602, 0.893, 14.721], [4.807, 0.917, 14.724], [4.807, 5.684, 14.802], [1.603, 5.693, 14.806], [3.204, 4.887, 15.922], [3.205, 0.137, 15.884], [6.408, 4.887, 15.921], [6.406, 0.136, 15.884], [1.602, 4.274, 17.152], [1.602, 9.094, 17.105], [4.807, 4.271, 17.15], [4.806, 9.093, 17.101], [3.206, 6.702, 17.083], [3.204, 1.911, 17.056], [6.408, 6.702, 17.083], [6.409, 1.911, 17.056], [1.602, 7.345, 18.315], [1.602, 2.515, 18.321], [4.807, 7.347, 18.317], [4.806, 2.515, 18.321], [3.207, 3.213, 19.537], [3.206, 8.03, 19.536], [0.002, 3.213, 19.537], [0.003, 8.031, 19.536], [1.605, 5.646, 19.608], [1.605, 0.823, 19.596], [4.809, 5.646, 19.607], [4.809, 0.822, 19.594], [3.206, 4.93, 20.798], [3.207, 0.124, 20.802], [6.41, 4.93, 20.798], [6.411, 0.124, 20.802], [1.604, 4.219, 21.995], [1.606, 9.038, 22.003], [4.809, 4.219, 21.995], [4.811, 9.038, 22.002], [3.213, 6.648, 22.049], [3.205, 1.842, 22.049], [6.418, 6.648, 22.049], [6.41, 1.842, 22.049], [1.617, 7.331, 23.276], [1.602, 2.519, 23.276], [4.822, 7.331, 23.276], [4.807, 2.519, 23.276]]}, "structure_relaxed_in_r2scan": {"lattice_angstrom": [[6.409, 0.0, 0.0], [0.0, 9.614, 0.0], [1.164, 3.014, 39.134]], "species": ["Pd", "Pd", "Pd", "Pd", "Pd", "Pd", "Pd", "Pd", "B", "B", "B", "B", "Pd", "Pd", "Pd", "Pd", "Pd", "Pd", "Pd", "Pd", "P", "P", "P", "P", "P", "P", "B", "B", "B", "B", "B", "B", "P", "P", "P", "P", "P", "P", "B", "B", "B", "B", "B", "B", "P", "P", "P", "P", "P", "P", "B", "B", "B", "B", "B", "B", "P", "P", "P", "P", "P", "P", "B", "B", "B", "B", "B", "B", "P", "P", "P", "P", "P", "P", "B", "B", "B", "B", "B", "B", "P", "P", "P", "P", "P", "P", "B", "B", "B", "B", "B", "B", "P", "P", "P", "P", "P", "P", "B", "B", "B", "B", "B", "B", "P", "P", "P", "P", "P", "P", "B", "B", "B", "B", "B", "B", "P", "P", "P", "P", "P", "P", "B", "B", "B", "B", "B", "B", "P", "P", "P", "P", "P", "P", "Pd", "Pd", "Pd", "Pd", "Pd", "Pd", "Pd", "Pd", "B", "B", "B", "B", "Pd", "Pd", "Pd", "Pd", "Pd", "Pd", "Pd", "Pd", "B", "B", "B", "B", "Pd", "Pd", "Pd", "Pd", "Pd", "Pd", "Pd", "Pd", "B", "B", "B", "B", "Pd", "Pd", "Pd", "Pd", "Pd", "Pd", "Pd", "Pd", "B", "B", "B", "B", "Pd", "Pd", "Pd", "Pd", "Pd", "Pd", "Pd", "Pd", "B", "B", "B", "B"], "cartesian_positions_angstrom": [[3.612, 2.613, -14.675], [0.407, 2.611, -14.678], [0.423, 7.422, -14.659], [3.626, 7.426, -14.654], [5.242, 5.042, -14.699], [2.038, 5.042, -14.699], [2.03, 0.157, -14.644], [5.235, 0.156, -14.643], [2.008, 1.924, -13.445], [5.212, 1.922, -13.444], [5.229, 6.784, -13.438], [2.024, 6.782, -13.436], [0.409, 1.047, -12.395], [3.612, 1.042, -12.397], [3.641, 5.899, -12.349], [0.434, 5.901, -12.348], [5.141, 3.593, -12.268], [1.934, 3.594, -12.268], [1.837, 8.288, -11.92], [5.044, 8.287, -11.92], [4.789, 6.505, -10.32], [1.585, 6.504, -10.321], [1.604, 0.363, -10.146], [4.809, 0.362, -10.145], [4.829, 2.738, -10.146], [1.624, 2.738, -10.146], [3.196, 6.424, -9.18], [6.4, 6.423, -9.18], [3.224, 3.094, -9.06], [0.02, 3.094, -9.059], [0.009, 0.082, -9.022], [3.213, 0.082, -9.023], [0.002, 4.786, -8.036], [3.207, 4.787, -8.036], [3.195, 8.027, -7.996], [6.399, 8.027, -7.996], [3.216, 1.597, -7.814], [0.011, 1.598, -7.813], [1.604, 4.798, -6.87], [4.808, 4.798, -6.869], [1.597, 8.017, -6.841], [4.802, 8.017, -6.84], [1.611, 1.603, -6.718], [4.815, 1.603, -6.717], [1.604, 3.229, -5.66], [1.601, 6.403, -5.714], [1.603, -0.021, -5.651], [4.809, 3.229, -5.659], [4.806, 6.404, -5.713], [4.807, -0.021, -5.65], [3.205, -0.013, -4.522], [3.205, 3.22, -4.527], [3.203, 6.406, -4.558], [6.41, -0.013, -4.521], [6.41, 3.22, -4.527], [6.408, 6.406, -4.558], [3.205, 1.602, -3.399], [3.205, 4.807, -3.399], [3.205, 8.012, -3.399], [6.409, 1.602, -3.399], [6.409, 4.807, -3.399], [6.409, 8.012, -3.399], [4.807, 8.012, -2.266], [4.807, 1.602, -2.266], [4.807, 4.807, -2.266], [1.602, 8.012, -2.266], [1.602, 1.602, -2.266], [1.602, 4.807, -2.266], [4.807, 9.614, -1.133], [4.807, 3.205, -1.133], [4.807, 6.409, -1.133], [1.602, 9.614, -1.133], [1.602, 3.205, -1.133], [1.602, 6.409, -1.133], [0.0, 6.409, 0.0], [0.0, 0.0, 0.0], [0.0, 3.205, 0.0], [3.205, 6.409, 0.0], [3.205, 0.0, 0.0], [3.205, 3.205, 0.0], [0.0, 8.012, 1.133], [0.0, 1.602, 1.133], [0.0, 4.807, 1.133], [3.205, 8.012, 1.133], [3.205, 1.602, 1.133], [3.205, 4.807, 1.133], [1.602, 4.807, 2.266], [1.602, 8.012, 2.266], [1.602, 1.602, 2.266], [4.807, 4.807, 2.266], [4.807, 8.012, 2.266], [4.807, 1.602, 2.266], [1.602, 6.409, 3.399], [1.602, 0.0, 3.399], [1.602, 3.205, 3.399], [4.807, 6.409, 3.399], [4.807, 0.0, 3.399], [4.807, 3.205, 3.399], [3.207, 3.209, 4.537], [3.216, 6.404, 4.531], [3.207, -0.006, 4.537], [-0.002, 3.209, 4.537], [-0.011, 6.404, 4.531], [-0.002, -0.006, 4.538], [3.214, 4.814, 5.678], [3.214, 7.992, 5.67], [3.207, 1.602, 5.659], [-0.01, 4.814, 5.678], [-0.011, 7.992, 5.67], [-0.003, 1.602, 5.66], [1.602, 7.968, 6.776], [1.602, 1.599, 6.778], [1.602, 4.834, 6.788], [4.806, 1.6, 6.798], [4.806, 8.003, 6.836], [4.806, 4.8, 6.845], [1.601, 9.562, 7.852], [1.602, 3.24, 7.875], [4.806, 0.018, 7.945], [4.806, 3.172, 7.967], [1.602, 6.401, 7.982], [4.806, 6.401, 8.002], [3.16, 9.598, 9.022], [0.043, 9.598, 9.022], [3.16, 3.202, 9.053], [0.044, 3.202, 9.053], [3.199, 6.396, 9.163], [0.004, 6.396, 9.163], [2.758, 1.576, 10.089], [0.445, 1.577, 10.089], [3.194, 8.058, 10.233], [0.01, 8.057, 10.234], [3.192, 4.75, 10.272], [0.012, 4.75, 10.272], [4.807, 8.672, 11.833], [4.806, 4.038, 11.849], [1.602, 8.647, 11.86], [1.602, 4.066, 11.89], [3.214, 1.548, 12.39], [6.401, 1.549, 12.391], [3.218, 6.28, 12.491], [6.396, 6.28, 12.49], [1.603, 2.54, 13.408], [4.808, 2.522, 13.384], [4.807, 7.315, 13.42], [1.603, 7.276, 13.419], [3.213, 3.349, 14.511], [-0.005, 3.349, 14.512], [3.198, 8.182, 14.486], [6.417, 8.183, 14.485], [1.603, 0.92, 14.754], [4.808, 0.91, 14.741], [4.808, 5.707, 14.8], [1.603, 5.696, 14.801], [3.206, 4.933, 15.954], [3.209, 0.14, 15.915], [6.408, 4.933, 15.954], [6.406, 0.141, 15.914], [1.603, 4.284, 17.156], [1.603, 9.076, 17.108], [4.808, 4.282, 17.155], [4.808, 9.081, 17.114], [3.208, 6.704, 17.119], [3.205, 1.886, 17.106], [6.411, 6.704, 17.118], [6.416, 1.886, 17.106], [1.606, 7.352, 18.343], [1.606, 2.539, 18.336], [4.81, 7.356, 18.345], [4.81, 2.535, 18.331], [3.208, 3.233, 19.546], [3.206, 8.041, 19.559], [0.002, 3.232, 19.546], [0.003, 8.04, 19.559], [1.602, 5.649, 19.601], [1.604, 0.826, 19.57], [4.807, 5.649, 19.599], [4.809, 0.827, 19.575], [3.206, 4.935, 20.795], [3.207, 0.144, 20.787], [6.41, 4.935, 20.795], [6.412, 0.143, 20.787], [1.603, 4.221, 21.986], [1.604, 9.056, 21.988], [4.808, 4.222, 21.986], [4.808, 9.056, 21.99], [3.198, 6.647, 22.036], [3.202, 1.843, 22.034], [6.403, 6.647, 22.036], [6.406, 1.843, 22.034], [1.594, 7.347, 23.251], [1.596, 2.532, 23.257], [4.798, 7.345, 23.25], [4.8, 2.533, 23.258]]}}, {"contact_face": "(011)", "contact_strains_percent": [6.4, 2.0], "area_angstrom2": 61.6, "formula": "B70P60Pd40", "electron_barrier_eV": 1.32, "hole_barrier_eV": 0.62, "interface_energy_J_per_m2": 0.85, "rough_electron_barriers_at_the_semiconductors_upper_and_lower_faces_from_the_field_in_its_middle_eV": [1.43, 1.22], "k_mesh": [4, 4, 1], "largest_force_eV_per_angstrom": 0.067, "relaxation_settled": true, "thickest_mixed_layer_angstrom": 0.0, "contact_atoms": 56, "contact_atoms_over_3.6_angstrom_from_the_semiconductors": 37, "structure_from_the_learned_potential": {"lattice_angstrom": [[6.409, 0.0, 0.0], [0.0, 9.614, 0.0], [-0.343, 3.587, 34.458]], "species": ["Pd", "Pd", "Pd", "Pd", "B", "B", "B", "B", "Pd", "Pd", "Pd", "Pd", "Pd", "Pd", "Pd", "Pd", "P", "P", "P", "P", "P", "P", "B", "B", "B", "B", "B", "B", "P", "P", "P", "P", "P", "P", "B", "B", "B", "B", "B", "B", "P", "P", "P", "P", "P", "P", "B", "B", "B", "B", "B", "B", "P", "P", "P", "P", "P", "P", "B", "B", "B", "B", "B", "B", "P", "P", "P", "P", "P", "P", "B", "B", "B", "B", "B", "B", "P", "P", "P", "P", "P", "P", "B", "B", "B", "B", "B", "B", "P", "P", "P", "P", "P", "P", "B", "B", "B", "B", "B", "B", "P", "P", "P", "P", "P", "P", "B", "B", "B", "B", "B", "B", "P", "P", "P", "P", "P", "P", "B", "B", "B", "B", "B", "B", "P", "P", "P", "P", "P", "P", "Pd", "Pd", "Pd", "Pd", "Pd", "Pd", "Pd", "Pd", "B", "B", "B", "B", "Pd", "Pd", "Pd", "Pd", "Pd", "Pd", "Pd", "Pd", "B", "B", "B", "B", "Pd", "Pd", "Pd", "Pd", "Pd", "Pd", "Pd", "Pd", "B", "B", "B", "B", "Pd", "Pd", "Pd", "Pd"], "cartesian_positions_angstrom": [[1.375, 4.356, -14.344], [4.555, 4.423, -14.336], [4.634, 9.222, -14.249], [1.448, 9.236, -14.247], [6.234, 0.837, -13.374], [3.041, 7.986, -13.365], [6.238, 5.482, -13.289], [3.019, 3.293, -13.25], [1.379, 6.956, -12.557], [4.823, 6.991, -12.559], [4.573, 1.881, -12.505], [1.583, 1.841, -12.505], [6.3, 9.211, -11.78], [1.775, 4.419, -11.703], [4.985, 4.461, -11.699], [3.116, 9.05, -11.62], [1.62, 6.298, -10.317], [4.823, 6.313, -10.316], [1.563, 0.542, -10.151], [4.807, 0.54, -10.138], [4.804, 2.828, -10.092], [1.597, 2.831, -10.088], [3.216, 6.414, -9.192], [0.013, 6.421, -9.187], [3.193, 0.098, -9.073], [6.4, 0.11, -9.034], [3.203, 3.107, -9.0], [6.406, 3.109, -8.996], [3.211, 8.028, -8.041], [0.005, 8.032, -8.031], [3.207, 4.806, -8.004], [0.002, 4.809, -8.002], [3.2, 1.594, -7.804], [6.408, 1.603, -7.787], [1.609, 8.024, -6.868], [4.809, 8.024, -6.868], [1.605, 4.81, -6.845], [4.807, 4.809, -6.845], [4.802, 1.594, -6.709], [1.603, 1.592, -6.707], [1.604, 3.229, -5.654], [1.604, 6.418, -5.711], [1.605, -0.03, -5.649], [4.805, 3.23, -5.653], [4.807, 6.417, -5.711], [4.809, -0.029, -5.651], [3.207, -0.016, -4.522], [3.204, 3.218, -4.523], [3.206, 6.414, -4.557], [6.41, -0.016, -4.523], [6.41, 3.216, -4.524], [6.41, 6.414, -4.557], [3.205, 1.602, -3.399], [3.205, 4.807, -3.399], [3.205, 8.012, -3.399], [6.409, 1.602, -3.399], [6.409, 4.807, -3.399], [6.409, 8.012, -3.399], [4.807, 8.012, -2.266], [4.807, 1.602, -2.266], [4.807, 4.807, -2.266], [1.602, 8.012, -2.266], [1.602, 1.602, -2.266], [1.602, 4.807, -2.266], [4.807, 9.614, -1.133], [4.807, 3.205, -1.133], [4.807, 6.409, -1.133], [1.602, 9.614, -1.133], [1.602, 3.205, -1.133], [1.602, 6.409, -1.133], [0.0, 6.409, 0.0], [0.0, 0.0, 0.0], [0.0, 3.205, 0.0], [3.205, 6.409, 0.0], [3.205, 0.0, 0.0], [3.205, 3.205, 0.0], [0.0, 8.012, 1.133], [0.0, 1.602, 1.133], [0.0, 4.807, 1.133], [3.205, 8.012, 1.133], [3.205, 1.602, 1.133], [3.205, 4.807, 1.133], [1.602, 4.807, 2.266], [1.602, 8.012, 2.266], [1.602, 1.602, 2.266], [4.807, 4.807, 2.266], [4.807, 8.012, 2.266], [4.807, 1.602, 2.266], [1.602, 6.409, 3.399], [1.602, 0.0, 3.399], [1.602, 3.205, 3.399], [4.807, 6.409, 3.399], [4.807, 0.0, 3.399], [4.807, 3.205, 3.399], [3.195, 3.205, 4.534], [3.201, 6.405, 4.535], [3.202, 0.004, 4.535], [0.009, 3.204, 4.534], [0.003, 6.405, 4.535], [0.002, 0.005, 4.534], [3.194, 4.798, 5.678], [3.198, 8.011, 5.659], [3.194, 1.611, 5.677], [0.009, 4.797, 5.677], [0.004, 8.012, 5.659], [0.009, 1.61, 5.677], [4.806, 8.01, 6.773], [4.806, 4.781, 6.785], [4.806, 1.627, 6.784], [1.601, 8.014, 6.799], [1.601, 1.594, 6.844], [1.601, 4.812, 6.846], [4.803, 0.026, 7.87], [4.805, 6.379, 7.874], [1.598, 6.448, 7.971], [4.806, 3.204, 7.974], [1.6, 9.578, 7.977], [1.602, 3.2, 8.001], [3.245, 6.42, 9.046], [6.355, 9.601, 9.048], [6.362, 6.418, 9.051], [3.251, 9.605, 9.052], [3.212, 3.202, 9.151], [6.401, 3.202, 9.152], [3.657, 8.008, 10.141], [5.945, 8.009, 10.143], [3.192, 4.858, 10.223], [0.011, 4.857, 10.234], [6.363, 1.547, 10.231], [3.254, 1.55, 10.24], [1.596, 0.919, 11.746], [4.793, 5.44, 11.793], [1.607, 5.358, 11.835], [4.814, 1.049, 11.885], [0.092, 8.092, 12.443], [3.172, 8.037, 12.458], [6.4, 3.204, 12.674], [3.163, 3.179, 12.679], [4.843, 9.115, 13.334], [1.631, 6.833, 13.339], [1.603, 2.038, 13.492], [4.815, 4.302, 13.518], [6.39, 5.648, 14.221], [3.185, 0.738, 14.233], [3.187, 5.595, 14.267], [6.394, 0.783, 14.275], [4.566, 3.162, 15.197], [4.605, 8.013, 15.058], [1.37, 3.194, 15.188], [1.4, 7.983, 15.04], [6.227, 6.815, 15.926], [6.208, 1.953, 15.999], [2.995, 4.419, 15.989], [3.021, 9.184, 15.929], [4.655, 5.602, 16.795], [4.631, 0.772, 16.848], [1.42, 5.6, 16.833], [1.448, 0.765, 16.808], [2.836, 3.238, 17.691], [2.808, 8.006, 17.612], [6.044, 3.145, 17.689], [6.012, 7.965, 17.626], [4.409, 6.771, 18.485], [4.464, 1.966, 18.544], [1.249, 4.426, 18.535], [1.225, 9.199, 18.492], [2.844, 5.65, 19.426], [2.849, 0.82, 19.372], [6.037, 5.561, 19.384], [6.061, 0.713, 19.412]]}, "structure_relaxed_in_r2scan": {"lattice_angstrom": [[6.409, 0.0, 0.0], [0.0, 9.614, 0.0], [-0.291, 3.578, 34.56]], "species": ["Pd", "Pd", "Pd", "Pd", "B", "B", "B", "B", "Pd", "Pd", "Pd", "Pd", "Pd", "Pd", "Pd", "Pd", "P", "P", "P", "P", "P", "P", "B", "B", "B", "B", "B", "B", "P", "P", "P", "P", "P", "P", "B", "B", "B", "B", "B", "B", "P", "P", "P", "P", "P", "P", "B", "B", "B", "B", "B", "B", "P", "P", "P", "P", "P", "P", "B", "B", "B", "B", "B", "B", "P", "P", "P", "P", "P", "P", "B", "B", "B", "B", "B", "B", "P", "P", "P", "P", "P", "P", "B", "B", "B", "B", "B", "B", "P", "P", "P", "P", "P", "P", "B", "B", "B", "B", "B", "B", "P", "P", "P", "P", "P", "P", "B", "B", "B", "B", "B", "B", "P", "P", "P", "P", "P", "P", "B", "B", "B", "B", "B", "B", "P", "P", "P", "P", "P", "P", "Pd", "Pd", "Pd", "Pd", "Pd", "Pd", "Pd", "Pd", "B", "B", "B", "B", "Pd", "Pd", "Pd", "Pd", "Pd", "Pd", "Pd", "Pd", "B", "B", "B", "B", "Pd", "Pd", "Pd", "Pd", "Pd", "Pd", "Pd", "Pd", "B", "B", "B", "B", "Pd", "Pd", "Pd", "Pd"], "cartesian_positions_angstrom": [[1.425, 4.352, -14.399], [4.601, 4.426, -14.381], [4.707, 9.168, -14.276], [1.501, 9.281, -14.271], [6.267, 0.866, -13.407], [3.065, 8.024, -13.408], [6.298, 5.453, -13.291], [3.048, 3.323, -13.264], [1.401, 6.96, -12.596], [4.797, 6.951, -12.573], [4.562, 1.852, -12.532], [1.601, 1.849, -12.505], [6.3, 9.222, -11.825], [1.691, 4.433, -11.739], [4.93, 4.44, -11.732], [3.114, 9.033, -11.641], [1.606, 6.294, -10.321], [4.805, 6.286, -10.316], [1.56, 0.542, -10.165], [4.816, 0.54, -10.161], [4.808, 2.851, -10.076], [1.599, 2.861, -10.081], [3.203, 6.404, -9.19], [0.003, 6.419, -9.189], [3.194, 0.106, -9.086], [6.4, 0.118, -9.04], [3.203, 3.109, -8.991], [6.409, 3.118, -8.986], [3.206, 8.03, -8.042], [-0.001, 8.033, -8.031], [3.202, 4.799, -7.994], [-0.004, 4.807, -7.992], [3.202, 1.596, -7.805], [6.408, 1.609, -7.785], [1.604, 8.023, -6.869], [4.805, 8.026, -6.869], [1.601, 4.806, -6.841], [4.804, 4.806, -6.839], [4.802, 1.592, -6.706], [1.604, 1.592, -6.705], [1.604, 3.227, -5.649], [1.602, 6.416, -5.712], [1.604, -0.03, -5.651], [4.802, 3.227, -5.649], [4.804, 6.418, -5.712], [4.806, -0.029, -5.651], [3.205, -0.017, -4.522], [3.204, 3.218, -4.519], [3.204, 6.414, -4.557], [6.409, -0.017, -4.524], [6.408, 3.216, -4.523], [6.408, 6.414, -4.558], [3.205, 1.602, -3.399], [3.205, 4.807, -3.399], [3.205, 8.012, -3.399], [6.409, 1.602, -3.399], [6.409, 4.807, -3.399], [6.409, 8.012, -3.399], [4.807, 8.012, -2.266], [4.807, 1.602, -2.266], [4.807, 4.807, -2.266], [1.602, 8.012, -2.266], [1.602, 1.602, -2.266], [1.602, 4.807, -2.266], [4.807, 9.614, -1.133], [4.807, 3.205, -1.133], [4.807, 6.409, -1.133], [1.602, 9.614, -1.133], [1.602, 3.205, -1.133], [1.602, 6.409, -1.133], [0.0, 6.409, 0.0], [0.0, 0.0, 0.0], [0.0, 3.205, 0.0], [3.205, 6.409, 0.0], [3.205, 0.0, 0.0], [3.205, 3.205, 0.0], [0.0, 8.012, 1.133], [0.0, 1.602, 1.133], [0.0, 4.807, 1.133], [3.205, 8.012, 1.133], [3.205, 1.602, 1.133], [3.205, 4.807, 1.133], [1.602, 4.807, 2.266], [1.602, 8.012, 2.266], [1.602, 1.602, 2.266], [4.807, 4.807, 2.266], [4.807, 8.012, 2.266], [4.807, 1.602, 2.266], [1.602, 6.409, 3.399], [1.602, 0.0, 3.399], [1.602, 3.205, 3.399], [4.807, 6.409, 3.399], [4.807, 0.0, 3.399], [4.807, 3.205, 3.399], [3.194, 3.206, 4.532], [3.202, 6.406, 4.534], [3.202, 0.005, 4.534], [0.01, 3.204, 4.532], [0.002, 6.407, 4.534], [0.002, 0.004, 4.534], [3.193, 4.8, 5.67], [3.198, 8.012, 5.658], [3.193, 1.612, 5.67], [0.007, 4.799, 5.67], [0.001, 8.013, 5.659], [0.006, 1.61, 5.671], [4.803, 8.009, 6.775], [4.805, 4.781, 6.775], [4.803, 1.628, 6.779], [1.599, 8.015, 6.795], [1.6, 1.595, 6.832], [1.599, 4.816, 6.835], [4.799, 0.03, 7.871], [4.804, 6.375, 7.869], [1.596, 6.447, 7.96], [4.802, 3.207, 7.955], [1.596, 9.584, 7.963], [1.597, 3.203, 7.975], [3.245, 6.414, 9.04], [6.358, 9.61, 9.044], [6.36, 6.415, 9.049], [3.241, 9.611, 9.052], [3.205, 3.205, 9.124], [6.398, 3.208, 9.125], [3.642, 8.006, 10.142], [5.962, 8.014, 10.146], [3.179, 4.844, 10.202], [0.011, 4.843, 10.216], [6.357, 1.572, 10.206], [3.238, 1.575, 10.22], [1.579, 0.972, 11.757], [4.783, 5.398, 11.789], [1.6, 5.417, 11.821], [4.801, 0.992, 11.845], [0.046, 8.074, 12.486], [3.192, 7.971, 12.487], [6.395, 3.219, 12.666], [3.164, 3.168, 12.669], [4.814, 9.159, 13.368], [1.601, 6.825, 13.363], [1.58, 2.056, 13.5], [4.788, 4.292, 13.513], [6.324, 5.683, 14.236], [3.114, 0.683, 14.23], [3.166, 5.57, 14.301], [6.363, 0.805, 14.294], [4.596, 3.186, 15.221], [4.639, 8.035, 15.088], [1.403, 3.167, 15.221], [1.432, 7.949, 15.085], [6.232, 6.817, 15.956], [6.213, 1.944, 16.026], [3.006, 4.416, 16.023], [3.028, 9.176, 15.955], [4.637, 5.627, 16.844], [4.607, 0.801, 16.876], [1.396, 5.567, 16.868], [1.417, 0.724, 16.837], [2.918, 3.274, 17.752], [2.867, 8.029, 17.67], [6.131, 3.102, 17.743], [6.069, 7.95, 17.675], [4.436, 6.776, 18.542], [4.515, 1.965, 18.588], [1.296, 4.415, 18.588], [1.255, 9.208, 18.556], [2.86, 5.67, 19.5], [2.856, 0.836, 19.431], [6.054, 5.552, 19.441], [6.074, 0.684, 19.498]]}}], "notes_on_the_results": {"notes": ["the search could add or remove atoms at the chemical potentials given, as if from a reservoir, and the interface energy includes what that gained; had the two crystals been their only source, with pure elements left over, the same cells would give 1.45 J/m², or less if those elements reacted in turn"]}, "run_times": ["structure search with the learned potential PET-MAD, 3 runs (170 to 194 atoms): 782 to 938 s each on 16 vCPUs (AMD EPYC).", "r²SCAN relaxation in our DFT code, 3 runs (170 to 194 atoms): 101 to 151 s each on 16 vCPUs (AMD EPYC).", "r²SCAN single point in our DFT code (194 atoms): 1,105 s on 16 vCPUs (AMD EPYC).", "r²SCAN single point in our DFT code, 2 runs (170 to 194 atoms): 192 to 268 s each on 16 vCPUs (AMD EPYC)."]}